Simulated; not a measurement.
{"step": "CH* + O* → OH* + C*", "face": "Ni(111)", "about": "Part of a network of reactions for the thermal atomic layer deposition of Ni on itself. The slab was cut from the crystal at rev-vdW-DF2's lattice (a = 3.497 Å), and is 6.1 Å thick, with its lowest 50% of atoms held. It's a magnet in rev-vdW-DF2, with up to 0.7 μB on an atom, and the learned potentials that proposed its structures take no spin. In rev-vdW-DF2's tests of this slab with Cl, CO and an adatom, a finer k-mesh than the energies' moved an energy of adsorption by up to 0.01 eV (0.8%), a wider cell (where the site was the same) by 0.007 eV (0.4%), and more held layers by 0.01 eV (0.6%), where the percentages are of those energies' mean size. r²SCAN+rVV10 makes the clean slab a stronger magnet than rev-vdW-DF2 does (0.81 μB an atom against 0.65), and can stand apart on it: counted from CH₄ and H₂, it puts a C atom 0.48 eV higher, against at most 0.13 on the pure metals without spin.", "method": "Plane-wave PAW DFT in our DFT code. rev-vdW-DF2 made the structures and vibrations, from starts that learned potentials proposed, and r²SCAN+rVV10, optB88-vdW and RPBE are single points on those structures. optB88-vdW is close kin to rev-vdW-DF2, so their agreement shows little, and RPBE has no dispersion, so it binds large fragments too weakly. A star marks what is adsorbed. Each fragment is alone in its cell on a clean face, where a film that grows is crowded and rough. Energies are electronic, with no zero-point energy unless they say so. The slab is Ni64, with its lowest 32 atoms held, in a cell of 0.85 nm² by 22.5 Å, with a dipole correction. Its k-mesh is 2×2 shifted for structures and 3×3 shifted for energies, which are extrapolated from a Gaussian smearing of 0.2 eV. Each energy had a search for lower electronic states. rev-vdW-DF2's also tested for a magnet, and the other methods have spin only where it found one. Wavenumbers are with the slab held still, so by the reduced mass the stretch of a bond to one of its atoms is too low, by up to about half where that atom is much the lighter. Reactants and products are each at their lowest found, and apart, from runs that aren't among those timed here. Atoms count as bonded within 1.22 times the sum of their covalent radii plus 0.1 Å, and hollows of different stacking aren't told apart.", "search": "The learned potential PET-MAD began 18 scans and 40 guesses with the bonds half made, and refined the lowest, which it also tried at 24 other places. Another learned potential climbed from 32 copies of the lowest tops. DFT tried 2 of the lowest paths, and a lower one may exist. Moves between sites and conformers are taken to be faster than the step. One calculator jumped between all these structures, which is the likely cause of any warning on its trajectory's energy.", "known_errors": ["Against 15 barriers of small molecules on Ru, Rh, Ir and NiAl, derived from measurements (three are those of functionals that match molecular beams, one of them RPBE), the mean absolute error was 0.41 eV (46% of the mean size) in rev-vdW-DF2, 0.50 (55%) in r²SCAN+rVV10, 0.35 (39%) in optB88-vdW and 0.16 (18%) in RPBE. On average rev-vdW-DF2 put the 7 from the gas 0.56 eV (77%) too low, the 5 splittings on the surface 0.29 eV (31%) too low and the 3 recombinations 0.28 eV (22%) too high. In rev-vdW-DF2, 29 differences between them of over 0.2 eV (0.87 on average) were 58% off, and 86% had the right sign. So rev-vdW-DF2 missed our pass mark (0.2 eV and 25%, with differences under 50% off and 85% right in sign). RPBE met it. Trends between faces are barely tested. No measured case had a halogen, a precursor or a large ligand, or was on Mo or a silicide.", "A random 162 steps were searched again on PET-MAD alone, about three times as hard and from another seed. In rev-vdW-DF2 its top was over 0.1 eV lower (about 14% of a typical barrier) in 24, and that much higher in 11. Only 10 of the lower ones were converged saddles that lead to the products, and those were at most 0.5 eV lower.", "As a test of the program alone, VASP made r²SCAN+rVV10 single points on the same structures for 1099 steps of smaller fragments without spin. Its barriers differed from our DFT code's by a mean 0.004 eV (0.6% of their mean size), and by at most 0.03."], "outcome": "The top is a saddle that was converged on DFT's forces, with a negative curvature along its mode. DFT relaxations from its two sides gave the structures before and after it. Those could stop at 0.05 eV/Å, so either may be a shelf and no true minimum.", "top_above_the_reactants_eV": {"rev-vdW-DF2": 1.81, "r²SCAN+rVV10": 1.79, "optB88-vdW": 1.86, "RPBE": 1.88, "range": "0.09 eV, 5% of their mean size (0.07 eV without RPBE)"}, "reaction_energy_eV": {"rev-vdW-DF2": 0.65, "r²SCAN+rVV10": 0.46, "optB88-vdW": 0.67, "RPBE": 0.76, "range": "0.30 eV, 47% of their mean size (0.21 eV without RPBE)", "signs": "agree"}, "rates": {"about": "By transition-state theory, at kT/h over the highest in free energy of the top and the two sides, with no tunnelling, diffusion or count of equivalent paths. Where two fragments meet, a constant is per site, and is to be multiplied by both coverages. The adsorbate's atoms vibrate harmonically on a rigid slab, with imaginary modes and those under 50 cm⁻¹ raised to that, which understates the entropy of what is loosely bound.", "°C": [200, 300, 400], "forward": {"rev-vdW-DF2_zero_point_change_to_the_top_eV": -0.14, "rev-vdW-DF2_prefactor_over_the_top_at_300_°C_per_s": "1.3e+13", "log10_rate_constant_per_s": {"rev-vdW-DF2": [-4.7, -1.6, 0.7], "r²SCAN+rVV10": [-4.6, -1.4, 0.8], "optB88-vdW": [-5.3, -2.0, 0.3], "RPBE": [-5.5, -2.2, 0.1], "range": [0.9, 0.8, 0.7], "range_without_RPBE": [0.7, 0.6, 0.5]}}, "backward": {"rev-vdW-DF2_zero_point_change_to_the_top_eV": -0.15, "rev-vdW-DF2_prefactor_over_the_top_at_300_°C_per_s": "7.3e+12", "log10_rate_constant_per_s": {"rev-vdW-DF2": [2.1, 4.0, 5.4], "r²SCAN+rVV10": [0.2, 2.5, 4.0], "optB88-vdW": [1.7, 3.7, 5.1], "RPBE": [2.5, 4.3, 5.6], "range": [2.3, 1.8, 1.6], "range_without_RPBE": [1.9, 1.5, 1.4]}}}, "in_rev-vdW-DF2": {"apart": {"CH*": "C to 3 Ni", "O*": "O to 3 Ni", "C*": "C to 3 Ni", "OH*": "O to 3 Ni"}, "along_the_path": {"before": {"eV_against_the_top_on_the_structures_mesh": -1.6, "parting_C1–H2_Å": 1.1, "forming_H2–O3_Å": 3.02, "bonded": "C to 3 Ni; O to 3 Ni"}, "top": {"eV_against_the_top_on_the_structures_mesh": 0.0, "parting_C1–H2_Å": 1.4, "forming_H2–O3_Å": 1.28, "bonded": "C to 3 Ni; O to 3 Ni"}, "after": {"eV_against_the_top_on_the_structures_mesh": -0.96, "parting_C1–H2_Å": 4.0, "forming_H2–O3_Å": 0.97, "bonded": "C to 3 Ni; O to 3 Ni"}}, "at_the_top": {"bonds_to_the_slab_Å": {"C1–Ni(s)": [1.79, 1.79, 1.86], "O3–Ni(s)": [1.87, 1.93, 2.06]}, "own_bonds_Å": {"C1–H2": 1.4}, "bader_charge_e": -1.12, "bader_charges_e": {"C1": -0.61, "H2": 0.42, "O3": -0.93}, "work_function_eV": {"clean": 5.33, "with_it": 5.5}, "d_band_centre_of_the_bonded_atoms_when_clean_eV": -1.46, "moment_of_the_cell_μB": {"clean": 41.45, "with_it": 39.72}, "largest_move_of_a_slab_atom_Å": 0.13, "wavenumbers_cm-1": "1691i 246 324 445 472 521 576 866 1332", "structure_Å": "C1 0.00 0.00 1.16; H2 -0.62 1.12 1.72; O3 -1.18 2.21 1.33; Ni(s) 1.25 0.68 0.07; Ni(s) -0.03 -1.47 0.13; Ni(s) -1.34 0.62 0.02; Ni(s) 0.01 2.88 0.06; Ni(s) -2.54 2.84 0.12"}}, "run_times": ["a search for a fragment's poses with the learned potential PET-MAD (66 atoms): 56 s on 16 vCPUs (AMD EPYC).", "a search for a step's saddles with the learned potential PET-MAD (67 atoms): 823 s on 16 vCPUs (Intel Xeon).", "rev-vdW-DF2 search for a saddle and its ends in our DFT code, with the learned potential PET-MAD choosing the steps (67 atoms): 827 s on 16 vCPUs (Intel Xeon).", "rev-vdW-DF2 relaxation of a slab in our DFT code (64 atoms): 78 s on 16 vCPUs (AMD EPYC).", "rev-vdW-DF2 single point on a slab in our DFT code, with a search for lower electronic states, 3 runs (64 to 67 atoms): 145 to 456 s each on 16 vCPUs (AMD EPYC, Intel Xeon).", "r²SCAN+rVV10 single point on a slab in our DFT code, with a search for lower electronic states, 2 runs (64 to 67 atoms): 550 to 1,398 s each on 16 vCPUs (Intel Xeon).", "optB88-vdW single point on a slab in our DFT code, with a search for lower electronic states, 2 runs (64 to 67 atoms): 158 to 228 s each on 16 vCPUs (AMD EPYC, Intel Xeon).", "RPBE single point on a slab in our DFT code, with a search for lower electronic states, 2 runs (64 to 67 atoms): 100 to 316 s each on 16 vCPUs (AMD EPYC, Intel Xeon).", "searches for saddles and their ends with a learned potential, and not DFT (67 atoms): 11 s on one shared H100.", "rev-vdW-DF2 force constants of an adsorbate by finite differences in our DFT code (67 atoms): 329 s on 16 vCPUs (AMD EPYC)."]}